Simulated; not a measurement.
{"formula": "Bi2InTaO7", "space_group": "Imma", "property": "effective masses", "method": {"name": "r²SCAN without spin–orbit coupling or phonons, as the bare bands' conductivity masses, averaged over each edge's carriers at 300 K", "program": "The DFT code and BoltzTraP2 26.3.1", "known_error": "Without spin–orbit coupling, masses in compounds of Tl, Pb, Bi, Po or At can be far off, and in our tests on two lead chalcogenides were about four times the measured ones or more."}, "notes": ["A carrier's mass is the harmonic mean over directions.", "The distance to the next band is the least at one k-point, among the states within 0.1 eV of the edge.", "Spin–orbit coupling on its heavy atoms can change the masses markedly.", "Coordinates of k are in the reciprocal axes of the conventional cell.", "The remaining notes are on the crystal's structure and ground state.", "With spin–orbit coupling a gap in r²SCAN is usually too narrow, so it needn't be nearer the real one than the gap without."], "values": {"electron_mass_mₑ": 0.6, "electron_masses_by_direction_mₑ": {"along c": 0.41, "along b": 0.7, "along a": 0.85}, "electron_density_of_states_mass_mₑ": 0.58, "effective_density_of_conduction_states_at_300_K_per_cm3": 1.1e+19, "conduction_bottom_at": "zone-boundary point k = (0, 0, 1)", "distance_to_the_next_conduction_band_eV": 0.75, "hole_mass_mₑ": 2.8, "hole_masses_by_direction_mₑ": {"along a": 1.7, "along b": 2.5, "along c": 12}, "hole_density_of_states_mass_mₑ": 3.6, "effective_density_of_valence_states_at_300_K_per_cm3": 1.7e+20, "valence_top_at": "zone-boundary point k = (0, 0, 1)", "distance_to_the_next_valence_band_eV": 0.03}, "structure": {"cell": {"a": 7.487, "b": 7.577, "c": 10.688}, "sites": [["Bi", "4a", 0, 0, 0], ["Bi", "4c", 0.25, 0.25, 0.25], ["In", "4d", 0.25, 0.25, 0.75], ["Ta", "4b", 0, 0, 0.5], ["O", "4e", 0, 0.25, 0.1296], ["O", "4e", 0, 0.25, 0.4536], ["O", "4e", 0, 0.25, 0.8493], ["O", "16j", 0.1947, 0.0258, 0.6258]], "relaxed_in": "r²SCAN", "starting_structure": "a calculated one from the Materials Project"}, "ground_state": {"method": "r²SCAN", "program": "dft", "energy_above_hull_meV_per_atom": 54, "magnetic_order": "none"}, "notes_on_the_results": {"notes": ["The remaining notes are on the crystal's structure and ground state.", "Without spin–orbit coupling, a wide gap in r²SCAN of an oxide of Bi is typically within about 10% of the measured edge of absorption."]}, "run_times": {"this_property": ["r²SCAN single point with band energies, 5 runs (22 atoms, 3×3×3 k-mesh): from 8 s (bands at 38 k-points) to 29 s (bands at 257 k-points) on 16 vCPUs, summing to 1.7 min.", "r²SCAN single point with band energies (22 atoms, 3×3×3 k-mesh, bands at 29 k-points): 15 s on 4 vCPUs (AMD EPYC).", "BoltzTraP2, band interpolation and Boltzmann transport (22 atoms, 5 bands, 527 irreducible k-points): 17 s on 4 vCPUs (AMD EPYC).", "Together these used 29 vCPU-minutes."]}}